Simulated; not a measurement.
{"formula": "BaZnAl", "space_group": "P-6m2", "property": "electric field gradients and quadrupole couplings", "method": {"name": "r²SCAN", "program": "dft", "known_error": "In our tests on 74 crystals, none a known magnet or with a U, 83 quadrupole couplings lay typically 10% from the measured ones, but small ones can be far off, and in four salts with nearly degenerate d orbitals Fe's Mössbauer splittings were mostly 1.6 to 3 times too large."}, "notes": ["The gradients are for atoms at rest. Vzz is the tensor's principal value of largest size. A coupling is the size of eQVzz/h, for the isotope's tabulated quadrupole moment Q (Stone, IAEA, INDC(NDS)-0833, 2021).", "The gradients are those of the magnetic state, whose order, uneven filling of the orbitals or slight distortion can give a site a gradient or an asymmetry that the structure's symmetry forbids. Where it makes a site's atoms differ, the largest is given. An NQR line leaves out the hyperfine field of that order, which would split it."], "caution": "Some of these results are doubtful; see the notes after them.", "values": {"sites": {"Ba": {"Vzz_1e21_V_per_m2": -10.7, "asymmetry": 0.0, "isotope": "137Ba", "quadrupole_coupling_size_MHz": 60.9, "highest_NQR_line_MHz": 30.4}, "Zn": {"Vzz_1e21_V_per_m2": 4.41, "asymmetry": 0.0, "isotope": "67Zn", "quadrupole_coupling_size_MHz": 13.0, "highest_NQR_line_MHz": 3.9}, "Al": {"Vzz_1e21_V_per_m2": 0.11, "asymmetry": 0.0, "Vzz_axis": "along c", "isotope": "27Al", "quadrupole_coupling_size_MHz": 0.388, "highest_NQR_line_MHz": 0.117}}}, "structure": {"cell": {"a": 4.452, "c": 5.237}, "sites": [["Ba", "1a", 0, 0, 0], ["Zn", "1d", "1/3", "2/3", 0.5], ["Al", "1f", "2/3", "1/3", 0.5]], "relaxed_in": "r²SCAN", "starting_structure": "a calculated one from the Alexandria database"}, "ground_state": {"method": "r²SCAN", "program": "dft", "energy_above_hull_meV_per_atom": 74, "magnetic_order": "ferromagnetic", "kind_of_order_is_decided_in_this_method": false}, "notes_on_the_results": {"notes": ["At Al, a coarser mesh of k-points changes the gradient by 29%.", "By Löwdin's projections, Al's p orbital along the axis of Vzz holds 0.92 electrons, and the two across it 0.90 each on average. These counts move charge from anions to cations, so they compare only between sites with like neighbours, and to about 0.03 electron. In our tests an imbalance of under 0.2 electron followed the gradient poorly.", "At Ba and Zn, a coarser mesh of k-points may change the gradient by up to a quarter, or by 0.04 × 10²¹ V/m² where it is small.", "The remaining notes are on the crystal's structure and ground state.", "Another structure of this formula, one from Alexandria in space group Cmcm, lies 44 meV per atom below the crystal.", "The magnetic order is undecided, since no order with opposed spins was tried. DFT often gives a metal weak moments that the real one lacks, so this one's may not be real."]}, "run_times": {"this_property": ["r²SCAN single point with electric field gradients (3 atoms, 13,750 k-points, spin-polarised): 1.9 min on 16 vCPUs (Intel Xeon).", "r²SCAN single point with electric field gradients (3 atoms, 5,184 k-points, spin-polarised): 3.1 min on 4 vCPUs (Intel Xeon).", "r²SCAN single point (3 atoms, 2,925 k-points, spin-polarised): 83 s on 4 vCPUs (Intel Xeon).", "Together these used 48 vCPU-minutes."]}}